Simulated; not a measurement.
{"formula": "Rh5Pt3", "space_group": "Cmmm", "property": "relaxed structure and formation energy", "method": {"name": "r²SCAN", "program": "dft", "known_error": "On alloys and other crystals with few anions or none in our tests, it missed measured formation enthalpies by 0.05 eV per atom and volumes by 1.5% on average. Its competing phases and elements may have used any of our builds. Put on one zero, their energies agreed within 0.13 meV per atom in nine of ten, but about one magnetic run in fifty ended in another state."}, "notes": ["A learned potential took the relaxation's first steps, and DFT finished it. No distortion of lower symmetry was looked for, except any that an order of spins or orbitals brings, so the crystal may be unstable against one.", "The values with spin–orbit coupling rest on a further run, with no atom moved. All the others leave it out.", "The hull is built from a list of measured and predicted phases of these elements, in the same method. Most of those were relaxed by a learned potential and then loosely by DFT, which in a few left the potential's cell as it was.", "In our tests the cohesive energies of 22 transition metals missed by 0.4 eV per atom on average, and a compound carries its elements' errors in proportion.", "The states at the Fermi level are averaged over about 0.1 eV.", "A label such as Rh1 counts that element's sites, in the structure's order.", "The formation energy is relative to fcc Rh and fcc Pt."], "caution": "Some of these results are doubtful; see the notes after them.", "values": {"formation_energy_eV_per_atom": -0.019, "energy_above_hull_meV_per_atom": 7, "cohesive_energy_eV_per_atom": 5.55, "band_gap_eV": 0.0, "states_at_fermi_level_per_eV_per_atom": 1.5, "unenhanced_sommerfeld_coefficient_mJ_per_K2_per_mol_of_atoms": 3.53, "density_g_per_cm3": 15.96, "volume_Å3_per_atom": 14.3, "magnetic_order": "none", "formation_energy_with_spin_orbit_eV_per_atom": -0.024, "band_gap_with_spin_orbit_eV": 0.0, "states_at_fermi_level_with_spin_orbit_per_eV_per_atom": 1.51, "dimensions_of_bonding": 3, "is_polar": false, "nearest_neighbours_Å": {"Rh–Pt": 2.7}, "neighbours": {"Rh1": "4 Pt at 2.71 Å and 8 Rh (4 at 2.71 and 4 at 2.72 Å) [cuboctahedron]", "Rh2": "6 Pt at 2.72 Å and 6 Rh at 2.72 Å [cuboctahedron]", "Rh3": "6 Pt (2 at 2.70, 2 at 2.73 and 2 at 2.75 Å) and 6 Rh (2 at 2.71 and 4 at 2.72 Å) [cuboctahedron]", "Pt1": "8 Rh (4 at 2.72 and 4 at 2.73 Å) and 4 Pt at 2.74 Å [cuboctahedron]", "Pt2": "10 Rh at 2.70 to 2.75 Å and 2 Pt at 2.74 Å [cuboctahedron]"}, "lowest_mixture_of_other_formulas": [{"formula": "RhPt", "space_group": "I4_1/amd", "share_of_atoms": 0.5, "formation_energy_eV_per_atom": -0.029, "structure_is_from": "Alexandria"}, {"formula": "Rh3Pt", "space_group": "I4/mmm", "share_of_atoms": 0.5, "formation_energy_eV_per_atom": -0.023, "structure_is_from": "the Materials Project"}], "energy_above_that_mixture_meV_per_atom": 7}, "structure": {"cell": {"a": 7.709, "b": 7.705, "c": 3.852}, "sites": [["Rh", "2a", 0, 0, 0], ["Rh", "4e", 0.25, 0.25, 0], ["Rh", "4j", 0, 0.248, 0.5], ["Pt", "2b", 0.5, 0, 0], ["Pt", "4h", 0.2468, 0, 0.5]], "relaxed_in": "r²SCAN", "before_relaxation": {"source": "a calculated one from the Alexandria database", "space_group": "Cmmm", "cell": {"a": 7.808, "b": 7.812, "c": 3.864}, "sites": [["Rh", "2a", 0, 0, 0], ["Rh", "4e", 0.25, 0.25, 0], ["Rh", "4j", 0, 0.2478, 0.5], ["Pt", "2b", 0.5, 0, 0], ["Pt", "4h", 0.2475, 0, 0.5]]}}, "notes_on_the_results": {"notes": ["Another structure of this formula, one from Alexandria in space group P4/mmm, lies 3 meV per atom below the crystal, which counts as a tie, and has nearly the same volume.", "No lower state came from starting with parallel or opposed spins. The first, coarse run had moments, which died in the relaxation."]}, "run_times": {"relaxation_and_ground_state": ["The learned potential PET-MAD, first guess at the structure, which DFT may not use (8 atoms): 10 s on 4 vCPUs (Intel Xeon).", "r²SCAN single point, 18 runs (8 atoms): from 11 s (320 k-points, light settings) to 80 s (300 k-points, spin-polarised, light settings) on 4 vCPUs (Intel Xeon), summing to 9.2 min.", "r²SCAN single point, 3 runs (16 atoms, spin-polarised, light settings): from 16 s (150 k-points) to 31 s (160 k-points) on 16 vCPUs (Intel Xeon), summing to 65 s.", "r²SCAN relaxation, 3 runs (8 atoms): from 16 s (800 k-points, 4 steps) to 36 s (320 k-points, spin-polarised, 5 steps) on 16 vCPUs (Intel Xeon), summing to 87 s.", "r²SCAN single point with band energies (8 atoms, 350 k-points, bands at 283 k-points): 10 s on 16 vCPUs (Intel Xeon).", "r²SCAN single point with density of states (8 atoms, 216 k-points, 1,728-point k-mesh for the density of states): 10 s on 16 vCPUs (Intel Xeon).", "r²SCAN+SOC single point with density of states (8 atoms, 216 k-points, 1,728-point k-mesh for the density of states): 36 s on 16 vCPUs (Intel Xeon).", "Together these used 93 vCPU-minutes."]}}